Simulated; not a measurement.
{"material": "A free film of tetragonal (P4₂/nmc) Hf0.5Zr0.5O2 with (001) faces, 6 layers of cations thick, at its crystal's own lattice, with 1 × (HCl taken up) on each face of the cell", "series": ["A free film of tetragonal (P4₂/nmc) Hf0.5Zr0.5O2 with (001) faces, 6 layers of cations thick, at its crystal's own lattice, with both faces ended alike. What changes is the ending.", "A free film of a compound in the phase tetragonal (P4₂/nmc) with (001) faces, 6 layers of cations thick, at its crystal's own lattice, with 1 × (HCl taken up) on each face of the cell. What changes is the compound.", "A free film of Hf0.5Zr0.5O2 with faces that come from the fluorite cube's {100}, 6 layers of cations thick, at its crystal's own lattice, with 1 × (HCl taken up) on each face of the cell. What changes is the phase and its face.", "A free film of tetragonal (P4₂/nmc) Hf0.5Zr0.5O2 with (001) faces, 6 layers of cations thick, at its crystal's own lattice, with n × (HCl taken up) on each face of the cell. What changes is the number n."], "method": "Plane-wave PAW DFT in VASP 6.6.1, with static nuclei and a 600 eV cutoff, on a neutral periodic film of Zr6Hf6O24Cl2H2 with 14 Å of vacuum and a dipole correction. It was cut from the crystal's r²SCAN+rVV10 structure (indexed on a cell of 3.580, 3.580 and 5.181 Å at 90.0°, 90.0° and 90.0°), with a face of 5.063 × 5.063 Å at 90.0°. Hf and Zr fill alternate planes, which cross the film. Energies are on a 2×2 k-mesh that is shifted off Γ. Levels are on a 2×2 one with Γ, which can miss a band's edge, and so are HSE06's energies, as differences from r²SCAN+rVV10's. One-shot HSE06 is HSE06's energy and levels on r²SCAN+rVV10's orbitals, without self-consistency. There is no vibrational energy, substrate or electrode. The learned potential PET-MAD, with an electrostatic term of ours, relaxed 423 arrangements of a face on 1 cut of the crystal, with the inside held, and then 70 whole films. It also relaxed 2 starts made from the forms that like films take at another thickness or strain, in a smaller cell or in a like compound, or from its own with Hf and Zr exchanged. With steps from PET-MAD, r²SCAN+rVV10 relaxed 3 structures, and this is the lowest. The others ended +0.38 and +0.84 eV from it. One that only DFT keeps may have little or no barrier against leaving its phase. No larger cell was searched, and no other phase unless this film or a like one fell into it. Every atom was free, with no symmetry. The other functionals' values are single points on that structure and on its crystal's. By our own marks, a film keeps its phase if at most a twentieth of its middle layers' bonds break, as few are new, and as vectors they lie within 0.3 Å of the crystal's on average, and keep 40% of the differences between their lengths. A bond that moves by over 1.2 Å counts as broken.", "known_errors": ["We have no measured energy for this sort of ending.", "The crystals' ionisation energies in HSE06, one-shot or self-consistent, against 9 from photoemission on oxides and GaN: 7% off on average (our mark is 10%), and 3 are too large in size; the changes between them are 71% off (mark 50%), and 24 of 27 go the right way. This missed our marks.", "A search with twice the effort, from another seed, found a lower form, by over 0.02 J/m², in 3 of 34 films with an ending or moved ions that keep their phase. The largest gain was 0.09 J/m², or 8% of their mean surface energy.", "The records give the forms so found, but a film with no such start may have missed as much.", "With hydrogen on the faces, the levels depend on which of several nearly tied arrangements is lowest. In 33 of our first 94 watered films with several forms, those within 0.1 eV of each other differed by over 0.5 eV in the vacuum's step, and by up to 1.9 eV, or 30% of an ionisation energy.", "In PBEsol, Quantum ESPRESSO's energies for each area differ from VASP's by 1.1% on average, in 82 of our bare films.", "On average over the 306 of our bare Hf0.5Zr0.5O2 films that had both, one-shot HSE06 differs from self-consistent HSE06 by 0.2% in the energy for each area, +0.05 eV (+0.6%) in the ionisation energy and +0.13 eV (+2.4%) in the gap."], "doubts": ["Some of these results are doubtful; see the notes after them."], "thickness_at_the_crystal's_density_nm": 1.55, "r²SCAN+rVV10_phase": "Of the 48 bonds that its middle has as cut, it has broken 6, and it has made 0 new. As vectors they lie 0.70 Å from the crystal's, and have 173% of the differences between their lengths. The coordination there is 6.6. So it has left its phase, as it was cut. Of the compound's crystals that we calculated, each turned and strained to fit, the nearest to its middle is monoclinic (P2₁/c), with the atoms a root-mean-square 0.03 Å off, and the next is non-polar orthorhombic (Pbcn), at 0.41 Å.", "energies": {"about": "The film's energy over that of its crystal and the gases, for the area of its two faces, so it's their mean. The cell takes up 2 HCl, as free molecules at 0 K.", "excess_energy_J_per_m2": {"r²SCAN+rVV10": 0.409, "r²SCAN": 0.225, "PBEsol": 0.211, "LDA": 0.259, "one-shot HSE06": 0.103, "HSE06": 0.105, "spread_as_percent_of_the_main_value": 75}, "the_compound's_usual_phase": "monoclinic (P2₁/c)", "the_film's_energy_over_that_phase's_crystal_and_the_gases_meV_per_cation": {"r²SCAN+rVV10": 203.5, "r²SCAN": 173.6, "PBEsol": 162.9, "LDA": 153.5, "one-shot HSE06": 153.1, "HSE06": 152.4}, "its_own_crystal's_part_of_that_meV_per_cation": {"r²SCAN+rVV10": 94.5, "r²SCAN": 113.7, "PBEsol": 106.7, "LDA": 84.5, "one-shot HSE06": 125.5, "HSE06": 124.3}, "coverage": "3.90 × (HCl taken up) per nm²", "energy_of_the_change_from_the_bare_film_eV": {"for": "each (HCl taken up)", "r²SCAN+rVV10": -2.07, "r²SCAN": -1.923, "PBEsol": -1.894, "LDA": -2.312, "one-shot HSE06": -1.911, "HSE06": -1.909, "methods_agree_on_the_sign": "yes"}}, "r²SCAN+rVV10_stress": {"about": "The film's stress beyond its crystal's, as the mean of its two faces. It's positive where a face would shrink, and x is along the cell's first axis.", "excess_stress_N_per_m": {"xx": -8.84, "yy": -3.63, "xy": -2.07}}, "levels_eV": {"the_top's_vacuum_over_the_bottom's": {"r²SCAN+rVV10": 0.0, "r²SCAN": 0.0, "PBEsol": 0.0, "LDA": 0.0, "HSE06": 0.0}, "about_the_edges": "Against the vacuum beside each face. The film's own edges are its last filled and first empty levels, wherever in the film they lie.", "the_film's_own_edges": {"r²SCAN+rVV10": {"top": {"ionisation_energy": 7.88, "electron_affinity": 3.95}, "bottom": {"ionisation_energy": 7.88, "electron_affinity": 3.95}, "gap": 3.93}, "one-shot HSE06": {"top": {"ionisation_energy": 8.59, "electron_affinity": 3.5}, "bottom": {"ionisation_energy": 8.58, "electron_affinity": 3.5}, "gap": 5.08}, "HSE06": {"top": {"ionisation_energy": 8.55, "electron_affinity": 3.61}, "bottom": {"ionisation_energy": 8.55, "electron_affinity": 3.6}, "gap": 4.94}}}, "r²SCAN+rVV10_structure": {"about": "Coordinations are Hoppe's effective ones, with their weighted bond lengths. An anion's charge is Bader's, with its hydrogens'. A face's anions are those down to 1.2 Å under its outer layer of cations.", "space_group_within_0.05_A": "P-1", "its_cut_leaves_two_like_faces": true, "the_crystal": {"coordination": 6.7, "bond_A": 2.15, "bader_charge_e": 2.68, "anions": ["8 O on 4 cations at 2.22 Å, -1.34 e"]}, "layers_of_cations_from_the_top": {"coordination": [5.4, 6.6, 6.6, 6.6, 6.6, 5.4], "bond_A": [2.1, 2.115, 2.116, 2.116, 2.115, 2.1], "bader_charge_e": [2.61, 2.66, 2.66, 2.66, 2.66, 2.61]}, "spacings_between_them_A": [2.624, 2.656, 2.64, 2.655, 2.624], "their_changes_from_the_crystal's_percent": [1.3, 2.5, 1.9, 2.5, 1.3], "each_face's_anions_and_any_foreign_ones_inside": {"top": ["1 Cl on 1 cation at 2.45 Å, -0.68 e", "1 O on 2 cations at 1.97 Å, -1.25 e", "1 O on 3 cations at 2.05 Å, -1.29 e", "1 O on 4 cations at 2.20 Å, -1.36 e", "1 OH on 2 cations at 2.13 Å, -0.67 e"], "bottom": ["1 Cl on 1 cation at 2.45 Å, -0.68 e", "1 O on 2 cations at 1.97 Å, -1.25 e", "1 O on 3 cations at 2.05 Å, -1.29 e", "1 O on 4 cations at 2.20 Å, -1.36 e", "1 OH on 2 cations at 2.13 Å, -0.67 e"]}, "cell_A": [[5.063, 0.0, 0.0], [0.0, 5.063, 0.0], [0.0, 0.0, 32.2]], "fractional_positions": {"Cl": "0.3441 0.2044 0.7824; 0.6540 0.2948 0.2176", "H": "0.8806 0.0576 0.7687; 0.1182 0.4422 0.2312", "O": "0.8304 0.0360 0.7400; 0.3573 0.6500 0.7178; 0.8322 0.4954 0.6899; 0.2509 0.1508 0.6705; 0.7375 0.0421 0.6605; 0.1496 0.6937 0.6364; 0.6573 0.5671 0.6082; 0.2384 0.2215 0.5863; 0.7587 0.1170 0.5786; 0.3400 0.7731 0.5556; 0.8391 0.6510 0.5258; 0.2546 0.3014 0.5035; 0.7435 0.1979 0.4964; 0.1590 0.8484 0.4741; 0.6580 0.7263 0.4443; 0.2394 0.3823 0.4214; 0.7597 0.2778 0.4137; 0.3409 0.9323 0.3917; 0.8486 0.8055 0.3636; 0.2606 0.4571 0.3395; 0.7472 0.3485 0.3295; 0.1657 0.0040 0.3101; 0.6406 0.8492 0.2823; 0.1677 0.4634 0.2600", "Zr": "0.5247 0.2936 0.7132; 0.4595 0.9122 0.6169; 0.5388 0.4275 0.5477; 0.4593 0.0719 0.4523; 0.5385 0.5872 0.3830; 0.4733 0.2057 0.2868", "Hf": "0.0408 0.8225 0.6967; 0.9541 0.3406 0.6300; 0.0393 0.9943 0.5343; 0.9588 0.5051 0.4657; 0.0439 0.1587 0.3700; 0.9572 0.6767 0.3033"}}, "notes_on_the_results": {"doubts": ["This film has left the phase that it was cut from, so its values are those of what it became, and its energy for each area isn't that phase's surface energy. ", "The bare film that its change counts from is only metastable, 0.13 J/m² over one that has left the phase, in r²SCAN+rVV10."]}, "run_times": ["a crystal's r²SCAN+rVV10 relaxation in VASP, with steps from PET-MAD, 6 runs (12 to 24 atoms): 246 to 776 s each on 16 vCPUs (AMD EPYC, Intel Xeon).", "a search of the faces with the learned potential PET-MAD, 5 runs (36 to 40 atoms): 181 to 476 s each on 16 vCPUs (AMD EPYC, Intel Xeon).", "a film's r²SCAN+rVV10 relaxation in VASP, with steps from PET-MAD, 5 runs (36 to 40 atoms): 486 to 2,017 s each on 16 vCPUs (AMD EPYC).", "relaxations with the learned potential PET-MAD, 4 runs (36 to 40 atoms): 41 to 57 s each on 8 vCPUs (AMD EPYC, Intel Xeon).", "a film's single points in VASP, in r²SCAN+rVV10, r²SCAN, PBEsol and the LDA, with Bader's charges by critic2, 2 runs (36 to 40 atoms): 443 to 738 s each on 16 vCPUs (Intel Xeon).", "a film's one-shot HSE06 single point in VASP, after one in r²SCAN+rVV10, 2 runs (36 to 40 atoms): 294 to 385 s each on 16 vCPUs (AMD EPYC, Intel Xeon).", "a film's HSE06 single point in VASP, after one in r²SCAN+rVV10, 2 runs (36 to 40 atoms): 1,664 to 3,695 s each on 32 vCPUs (AMD EPYC).", "a crystal's single points in VASP, in r²SCAN+rVV10, r²SCAN, PBEsol and the LDA, with Bader's charges by critic2 (12 atoms): 248 s on 8 vCPUs (AMD EPYC).", "a crystal's one-shot HSE06 single point in VASP, after one in r²SCAN+rVV10, 3 runs (12 atoms): 81 to 210 s each on 8 vCPUs (AMD EPYC, Intel Xeon).", "a crystal's HSE06 single point in VASP, after one in r²SCAN+rVV10 (12 atoms): 675 s on 16 vCPUs (Intel Xeon).", "a crystal's single points in VASP, in r²SCAN+rVV10, r²SCAN, PBEsol and the LDA, with Bader's charges by critic2, 2 runs (12 atoms): 173 to 322 s each on 16 vCPUs (AMD EPYC).", "a crystal's HSE06 single point in VASP, after one in r²SCAN+rVV10, 2 runs (12 atoms): 929 to 1,225 s each on 32 vCPUs (AMD EPYC).", "a molecule's r²SCAN+rVV10 relaxation in VASP, and its single points in the other functionals (2 atoms): 239 s on 16 vCPUs (AMD EPYC)."]}